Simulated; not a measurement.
{"material": "amorphous Al₆₅La₂₀Hf₉Zr₆ oxide", "family": "amorphous high-κ oxides", "design": {"base": "Al", "second": "Hf", "second_percent": 9, "third": "Zr", "third_percent": 6, "fourth": "La", "fourth_percent": 20, "nitrogen": 0}, "nominal_atomic_percent": {"Al": 25.24, "Hf": 3.5, "La": 7.77, "O": 61.17, "Zr": 2.33}, "method": "The learned potential PET-MAD-S 1.6 cooled 6 melts of about 103 atoms (starting temperature 2900 to 3700 K) at 65 to 82 K/ps, with its pressure corrected to DFT's, to 45% of their starting temperature, and then to 300 K in a few ps. r²SCAN+rVV10 then relaxed each glass's atoms and volume at 0 K. Springs kept the hot anions from pairing. So fast a quench leaves more disorder than a real glass has, and the composition may really crystallise or unmix. VASP then calculated the cells in r²SCAN+rVV10 at one k-point, without spin. A cell counts as relaxed if no force is over 0.15 eV/Å. A learned potential proposes how the ions follow a strain or a field, and directions in which it slides are pinned. That can leave one cell's modulus a fifth too high. The moduli are Voigt's averages, an upper bound. Neighbours are counted within 1.32 times the cation's usual distance to its three nearest anions, and their means are over the cations. The mean bond length averages each kind of bond's median. The formation energy is from the elements' crystals and molecules, whose runs had their own cutoff and k-meshes, with no correction. The electrons' responses are plain r²SCAN's. The spectrum is of independent electrons on a finer mesh, with the empty bands raised by HSE06's shift. Tauc's line is fitted where α is 30,000 to 200,000 per cm, and no gap is given where it ends well below the cells' lowest transitions. The index is at 633 nm, from ε∞ in a finite field, with that spectrum's dispersion.", "check_against_measurements": {"summary": "Against measurements on dense films and bulk glasses of oxides and oxynitrides, this method's mean error, and its root-mean-square error in a change, were: density 1% low and 5% (45 cases); Young's modulus 18% low and 21% (29 cases); index 1% high and 3% (34 cases); dielectric constant κ 3% low and 37% (76 cases); Tauc gap 13% low and 23% (31 cases, and 1 with no value). Over amorphous materials of all sorts, they were 1% high and 2% for 50 bond lengths, and 1% high and 13% for 53 coordination numbers. No formation energy or thermal conductivity was compared.", "properties": {"density": {"bar": "met", "least_change_taken_as_resolved": "12%"}, "Young's modulus": {"bar": "missed, with an error in a change of 21% (23% among films), against a bar of 11% and 64% for predicting no change", "least_change_taken_as_resolved": "26%"}, "refractive index": {"bar": "missed, with an error in a change of 4.1% among films, against a bar of 3.5% and 19% for predicting no change", "least_change_taken_as_resolved": "7%"}, "dielectric constant κ": {"bar": "missed, with an error in a change of 37% (45% among films), against a bar of 15% and 90% for predicting no change", "least_change_taken_as_resolved": "57%"}, "Tauc gap": {"bar": "missed, with an error in a change of 23%, against a bar of 9% and 39% for predicting no change", "least_change_taken_as_resolved": "26%"}, "mean bond length": {"bar": "missed, with an error in a change of 2.7% among films, against a bar of 2% and 22% for predicting no change", "least_change_taken_as_resolved": "4%"}, "mean coordination number": {"bar": "missed, with an error in a change of 13% (15% among films), against a bar of 10% and 69% for predicting no change", "least_change_taken_as_resolved": "17%"}}}, "density_g_per_cm3": {"mean": 4.793, "standard_error": 0.084, "cells": 6}, "youngs_modulus_gpa": {"mean": 124.196, "standard_error": 4.772, "cells": 6}, "refractive_index": {"mean": 1.839, "standard_error": 0.015, "cells": 4}, "static_dielectric_constant": {"mean": 14.783, "standard_error": 1.521, "cells": 4}, "tauc_gap_ev": {"mean": 5.85, "standard_error": 0.046, "cells": 4}, "mean_coordination": {"mean": 5.317, "standard_error": 0.075, "cells": 6}, "mean_bond_length_angstrom": {"mean": 2.047, "standard_error": 0.007, "cells": 6}, "formation_energy_ev_per_atom": {"mean": -3.427, "standard_error": 0.007, "cells": 6}, "reuss_lower_bound_on_youngs_modulus_gpa": 115.129, "neighbours": {"Al": {"O": {"number": 4.481, "median_distance_angstrom": 1.797}}, "Hf": {"O": {"number": 6.136, "median_distance_angstrom": 2.106}}, "La": {"O": {"number": 7.354, "median_distance_angstrom": 2.502}}, "O": {"Al": {"number": 1.849, "median_distance_angstrom": 1.797}, "Hf": {"number": 0.357, "median_distance_angstrom": 2.106}, "La": {"number": 0.934, "median_distance_angstrom": 2.502}, "Zr": {"number": 0.235, "median_distance_angstrom": 2.126}}, "Zr": {"O": {"number": 6.357, "median_distance_angstrom": 2.126}}}, "spectrum": {"note": "Near and below the gap it includes the defect states that so fast a quench leaves.", "photon_energy_ev": [4.9, 5.4, 5.9, 6.4, 6.9, 7.4, 7.9, 8.4, 8.9], "epsilon_2": [0.0, 0.0, 0.049, 0.275, 0.91, 1.741, 2.38, 2.862, 3.236]}, "notes_on_the_results": {"remarks": ["HSE06's highest filled and lowest empty levels at Γ, which may be a defect's, lie 5.49, 5.42, 5.68, 5.37 eV apart in the cells. It puts the six levels on each side of the gap 1.29 eV further apart, on average, than r²SCAN does.", "Tauc's line is fitted to the cells' mean r²SCAN spectrum of independent electrons, raised by that much, where α is 30,000 to 200,000 cm⁻¹. α first reaches 10,000 cm⁻¹ at 6.00 eV and 100,000 cm⁻¹ at 6.75 eV.", "The cells' own indices are 1.870, 1.848, 1.838, 1.800, and those cells' mean density is 4.762 g/cm³."]}, "run_times": ["melt and quench on the learned potential PET-MAD-S 1.6 (with VASP's single points, to correct its pressure), 6 runs (103 atoms): 5,715 to 5,945 s each on 4 vCPUs (AMD EPYC).", "r²SCAN+rVV10 relaxation in VASP, 6 runs (103 atoms): 387 to 1,584 s each on 16 vCPUs (AMD EPYC, Intel Xeon).", "r²SCAN response to a field in VASP, 4 runs (103 atoms): 1,110 to 2,257 s each on 16 vCPUs (AMD EPYC, Intel Xeon).", "r²SCAN response to a field in VASP (again, by damped steps, as the Born charges had missed their sum rule) (103 atoms): 2,574 s on 16 vCPUs (AMD EPYC).", "r²SCAN+rVV10 force constants in VASP, 4 runs (103 atoms): 737 to 1,438 s each on 16 vCPUs (AMD EPYC).", "r²SCAN+rVV10 elastic constants in VASP, 6 runs (103 atoms): 1,220 to 1,785 s each on 16 vCPUs (AMD EPYC, Intel Xeon).", "HSE06 levels in VASP, 4 runs (103 atoms): 136 to 233 s each on 16 vCPUs (AMD EPYC, Intel Xeon).", "r²SCAN optical spectrum in VASP, 4 runs (103 atoms): 617 to 1,193 s each on 16 vCPUs (AMD EPYC, Intel Xeon)."]}